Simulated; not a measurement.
{"formula": "BaLa2(Te3O8)(TeO3)2", "space_group": "C2/c", "property": "orbital make-up of the electronic states", "method": {"name": "r²SCAN, with Löwdin's projections of the states", "program": "our DFT code", "known_error": "In our tests on 61 crystals, our DFT code and VASP agreed within 0.05 eV on a centre and 1 point on a share nine times in ten, but another choice of orbitals often changes a share by 10 to 60% of itself, and typically moves a centre by 0.1 eV, or by 0.3 for an early metal's d and 0.7 for a metal's p."}, "notes": ["Our DFT code projects the states on free atoms' orbitals, made orthogonal by Löwdin's method, and our own script averages over energy, so counts and shares are approximate.", "A shell's centre is the mean energy of the middle 80% of its filled states, over all its element's atoms, and its marks are the means around their 10% and 90% points. Its count includes its share of the bonds, so a formally empty shell has one too.", "What a shell has below the lowest energy that is counted, as in the 2s bands of N, O and F, is left out, so its count can be short.", "Energies are from the valence-band top, and states are counted down to −12 eV, or −17 for Ba 5p and Te 5s. A shell may have gaps between its marks, so its centre is a mean and needn't be a level. Weight in a distant band can pull a mark far out, and the centre too.", "The shares of the highest filled and the lowest empty state are means over any states that are degenerate with them. Those within 0.3 eV can differ, since a flatter band nearby can outweigh that state.", "The rest of the states lies in shells that aren't named, such as most elements' outer s, or in no orbital, as between the atoms. Most metals' empty p shells aren't projected on, so their neighbours' counts and shares take in part of that weight.", "The empty d shell of Ba is projected on for the shares, and not for the counts.", "The d shells of Ba and La are wide enough to take in part of the neighbours' states, so their weight in the filled states can be too high.", "The f shell of La is empty in the free atom, so its count is mixed in from other states, and its weight in the filled states depends much on the projection.", "These states are calculated without spin–orbit coupling, which would split Ba 5p and Te 5p.", "The remaining notes are on the crystal's structure and ground state.", "The gap in r²SCAN is typically 20 to 30% too narrow, by our tests."], "values": {"filled_shells": {"Ba 5p": {"electrons_per_atom": 5.9, "centre_eV": -10.64, "lower_mark_eV": -10.7, "upper_mark_eV": -9.6}, "La 5d": {"electrons_per_atom": 1.1, "centre_eV": -3.13, "lower_mark_eV": -5.9, "upper_mark_eV": -1.4}, "La 4f": {"electrons_per_atom": 0.2, "centre_eV": -2.09, "lower_mark_eV": -4.8, "upper_mark_eV": -0.8}, "Te 5s": {"electrons_per_atom": 1.3, "centre_eV": -8.07, "lower_mark_eV": -10.2, "upper_mark_eV": -0.9}, "Te 5p": {"electrons_per_atom": 2.0, "centre_eV": -4.09, "lower_mark_eV": -5.9, "upper_mark_eV": -1.2}, "O 2p": {"electrons_per_atom": 5.0, "centre_eV": -2.38, "lower_mark_eV": -5.3, "upper_mark_eV": -0.8}}, "shares_within_0.3_eV_of_the_valence_band_top_percent": {"O 2p": 72, "Te 5s": 12, "Te 5p": 11, "La 5d": 1, "Ba 5d": 1, "the rest": 3}, "shares_within_0.3_eV_of_the_conduction_band_bottom_percent": {"Te 5p": 53, "O 2p": 21, "La 5d": 5, "La 4f": 2, "Te 5s": 1, "Ba 5d": 1, "the rest": 18}, "shares_of_the_highest_filled_state_percent": {"O 2p": 71, "Te 5s": 13, "Te 5p": 11, "La 5d": 1, "the rest": 3}, "shares_of_the_lowest_empty_state_percent": {"Te 5p": 55, "O 2p": 20, "La 5d": 4, "La 4f": 2, "Te 5s": 1, "Ba 5d": 1, "the rest": 16}}, "structure": {"cell": {"a": 19.132, "b": 6.056, "c": 13.326, "beta": 107.97}, "sites": [["Ba", "4c", 0.25, 0.25, 0], ["La", "8f", 0.1746, 0.2251, 0.6692], ["Te", "4e", 0, 0.7063, 0.25], ["Te", "8f", 0.0541, 0.2521, 0.03], ["Te", "8f", 0.1423, 0.2455, 0.3397], ["O", "8f", 0.0599, 0.0987, 0.7071], ["O", "8f", 0.0647, 0.4639, 0.587], ["O", "8f", 0.0819, 0.2891, 0.9052], ["O", "8f", 0.1489, 0.1621, 0.1087], ["O", "8f", 0.1683, 0.2405, 0.4857], ["O", "8f", 0.2015, 0.4836, 0.3202], ["O", "8f", 0.2118, 0.0307, 0.3291]], "relaxed_in": "r²SCAN", "starting_structure": "a calculated one from the Materials Project"}, "ground_state": {"method": "r²SCAN", "program": "our DFT code", "energy_above_hull_meV_per_atom": 0, "magnetic_order": "none"}, "notes_on_the_results": {"notes": ["The highest energy at which Ba 5p holds most of the states is −10.52 eV, and the next band begins 0.30 eV above that."]}, "run_times": {"this_property": ["Our DFT code, r²SCAN single point with density of states, 2 runs (44 atoms, 75 k-points, 500-point k-mesh for the density of states): 4.5 to 5.6 min each on 16 vCPUs (AMD EPYC).", "Of these, the runs added for the analysis of the shells (methods run: r²SCAN) used 90 vCPU-minutes.", "Of these, the runs added for the analysis of the band edges (methods run: r²SCAN) used 73 vCPU-minutes.", "A calculation may also rest on runs that weren't added for it."]}}